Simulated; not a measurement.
{"material": "WTeSe on GaS", "family": "stacked monolayers of unlike semiconductors", "design": {"first": "GaS", "second": "WTeSe"}, "what": "The band offsets of one monolayer on another. The barrier for an electron is the second sheet's conduction edge less the first's, and for a hole the first's valence edge less the second's. Where a sheet's two faces are of different elements, the one named last faces the other sheet. A polar sheet's free structure may be given either way up. No sheet's stability was tested. Structures are Cartesian, in Å.", "method": "Each free sheet is relaxed in r²SCAN+rVV10 within its structure type, after a rough relaxation in PBEsol. Its band edges against the vacuum are HSE06's, with r²SCAN's shift by spin–orbit coupling. A slightly strained common cell, relaxed in r²SCAN+rVV10, adds the dipole that joining makes. It stands for a twisted or incommensurate stack, on which the spacing and binding depend. The sheets' mixing of states and screening of each other are left out, as are excitons, and an alloy is one ordered cell. All is in VASP, without spin polarisation.", "check_against_measurements": {"summary": "No barrier for electrons was scored against a measurement in this family. Five between dichalcogenides of Mo, W or Pt were missed by 0.07 eV on average (Baranowski 2017, Li 2021, Catanzaro 2023, Zhao 2024, Zhang 2025). The one that was found for another sheet, from MoS₂ into BN, is converted from two measurements for holes that disagree (Xing 2020, Huberich 2026), and the calculation is 1.3 eV under their mean. The barrier for holes failed its check, mostly through doubtful measurements that it missed by up to 2.8 eV, as from WSe₂ into SnS₂ (Zribi 2019). It was 0.4 to 0.5 eV too small into BN from three dichalcogenides (Ulstrup 2019, Sushko 2020, Magorrian 2022), and 0.4 too large from MoSe₂ into PbI₂ (Xiao 2020). From WS₂ into GaS it is 0.97 eV, against 0.58 for stoichiometric GaS and 0.92 for a sulphur-poor film (Lu 2021). The least change below is a guess from those misses. No binding energy was checked.", "properties": {"barrier for electrons": {"bar": "unchecked", "least_change_taken_as_resolved": "0.6 eV"}}, "failed": {"barrier for holes": "an error in a change of 1.12 eV, against a bar of 0.35 and 1.07 for predicting no change, mostly through three doubtful measurements among nine"}}, "caution": "Some of these results are doubtful; see the notes after them.", "first": {"name": "GaS", "formula": "GaS", "structure_type": "like GaSe, with pairs of bonded cations", "edges_against_the_facing_vacuum_eV": {"r2SCAN": {"valence": -6.477, "conduction": -3.628}, "HSE06": {"valence": -6.811, "conduction": -3.51}, "HSE06_with_spin_orbit_shift": {"valence": -6.807, "conduction": -3.509}}, "edges_in_this_cell's_zone": ["0.34 Å⁻¹ from Γ", "M"], "gap_eV": 3.297, "least_direct_gap_eV": 3.82, "vacuum_rise_from_far_to_facing_side_eV": 0.0, "before_relaxing": {"symbols": ["S", "Ga", "Ga", "S"], "cell": [[3.4958, 0.0, 0.0], [-1.7479, 3.027452, 0.0], [0.0, 0.0, 18.517846]], "positions": [[0.0, 2.018301, 7.0], [0.0, 0.0, 8.038923], [0.0, 0.0, 10.478923], [0.0, 2.018301, 11.517846]]}, "relaxed": {"symbols": ["S", "Ga", "Ga", "S"], "cell": [[3.574396, 0.0, 0.0], [-1.787198, 3.095518, 0.0], [0.0, 0.0, 18.595889]], "positions": [[-0.0, 2.063679, 7.0], [-0.0, 0.0, 8.078039], [-0.0, 0.0, 10.51785], [-0.0, 2.063679, 11.595889]]}}, "second": {"name": "WTeSe", "formula": "WTeSe", "structure_type": "trigonal prisms, like MoS₂", "edges_against_the_facing_vacuum_eV": {"r2SCAN": {"valence": -5.487, "conduction": -4.011}, "HSE06": {"valence": -5.675, "conduction": -3.876}, "HSE06_with_spin_orbit_shift": {"valence": -5.42, "conduction": -3.926}}, "edges_in_this_cell's_zone": ["K", "K"], "gap_eV": 1.493, "least_direct_gap_eV": 1.493, "vacuum_rise_from_far_to_facing_side_eV": 0.772, "before_relaxing": {"symbols": ["Se", "W", "Te"], "cell": [[3.3667, 0.0, 0.0], [-1.68335, 2.915648, 0.0], [0.0, 0.0, 17.626594]], "positions": [[-0.0, 1.943765, 7.0], [0.0, 0.0, 8.681272], [-0.0, 1.943765, 10.626594]]}, "relaxed": {"symbols": ["Se", "W", "Te"], "cell": [[3.420132, 0.0, 0.0], [-1.710066, 2.961921, 0.0], [0.0, 0.0, 17.471381]], "positions": [[-0.0, 1.974614, 7.0], [-0.0, 0.0, 8.614194], [-0.0, 1.974614, 10.471381]]}}, "alignment": "type I, with both carriers lowest in WTeSe", "barriers_from_first_into_second_eV": {"electron": -0.373, "hole": -1.431}, "stack": {"principal_strains": [[-0.002, -0.002], [0.0021, 0.0021]], "spacing_A": 3.517, "rigid_binding_meV_per_A2": 14.87, "rise_of_second_sheet_by_the_dipole_eV": 0.044, "before_relaxing": {"symbols": ["S", "Ga", "Ga", "S", "S", "Ga", "Ga", "S", "S", "Ga", "Ga", "S", "S", "Ga", "Ga", "S", "S", "Ga", "Ga", "S", "S", "Ga", "Ga", "S", "S", "Ga", "Ga", "S", "S", "Ga", "Ga", "S", "S", "Ga", "Ga", "S", "S", "Ga", "Ga", "S", "S", "Ga", "Ga", "S", "S", "Ga", "Ga", "S", "Se", "W", "Te", "Se", "W", "Te", "Se", "W", "Te", "Se", "W", "Te", "Se", "W", "Te", "Se", "W", "Te", "Se", "W", "Te", "Se", "W", "Te", "Se", "W", "Te", "Se", "W", "Te", "Se", "W", "Te", "Se", "W", "Te", "Se", "W", "Te"], "cell": [[12.356792, 0.0, 0.0], [-6.178397, 10.701296, 0.0], [0.0, 0.0, 25.40627]], "positions": [[-1.029733, 8.917746, 7.0], [-3.089198, 8.917746, 8.078039], [-3.089198, 8.917746, 10.51785], [-1.029733, 8.917746, 11.595889], [-1.029733, 5.350648, 7.0], [-3.089198, 5.350648, 8.078039], [-3.089198, 5.350648, 10.51785], [-1.029733, 5.350648, 11.595889], [2.059465, 7.134197, 7.0], [-0.0, 7.134197, 8.078039], [-0.0, 7.134197, 10.51785], [2.059465, 7.134197, 11.595889], [5.148664, 8.917746, 7.0], [3.089198, 8.917746, 8.078039], [3.089198, 8.917746, 10.51785], [5.148664, 8.917746, 11.595889], [2.059466, 3.567099, 7.0], [-0.0, 3.567099, 8.078039], [-0.0, 3.567099, 10.51785], [2.059466, 3.567099, 11.595889], [5.148664, 5.350648, 7.0], [3.089198, 5.350648, 8.078039], [3.089198, 5.350648, 10.51785], [5.148664, 5.350648, 11.595889], [-4.118931, 7.134197, 7.0], [6.178396, 7.134197, 8.078039], [6.178396, 7.134197, 10.51785], [-4.118931, 7.134197, 11.595889], [2.059466, 0.0, 7.0], [0.0, 0.0, 8.078039], [0.0, 0.0, 10.51785], [2.059466, 0.0, 11.595889], [5.148664, 1.783549, 7.0], [3.089198, 1.783549, 8.078039], [3.089198, 1.783549, 10.51785], [5.148664, 1.783549, 11.595889], [8.237862, 3.567099, 7.0], [6.178396, 3.567099, 8.078039], [6.178396, 3.567099, 10.51785], [8.237862, 3.567099, 11.595889], [8.237862, 0.0, 7.0], [6.178396, 0.0, 8.078039], [6.178396, 0.0, 10.51785], [8.237862, 0.0, 11.595889], [-1.029732, 1.783549, 7.0], [9.267594, 1.783549, 8.078039], [9.267594, 1.783549, 10.51785], [-1.029732, 1.783549, 11.595889], [8.864702, 1.267569, 14.934889], [10.290486, 2.63953, 16.549083], [8.864702, 1.267569, 18.40627], [6.488396, 3.737099, 14.934889], [7.91418, 5.10906, 16.549083], [6.488396, 3.737099, 18.40627], [5.537874, 0.444392, 14.934889], [6.963657, 1.816353, 16.549083], [5.537874, 0.444392, 18.40627], [4.11209, 6.206628, 14.934889], [5.537873, 7.578589, 16.549083], [4.11209, 6.206628, 18.40627], [3.161567, 2.913922, 14.934889], [4.587351, 4.285883, 16.549083], [3.161567, 2.913922, 18.40627], [-3.967352, 10.322511, 14.934889], [3.636829, 0.993177, 16.549083], [-3.967352, 10.322511, 18.40627], [1.735783, 8.676158, 14.934889], [3.161567, 10.048119, 16.549083], [1.735783, 8.676158, 18.40627], [0.785261, 5.383452, 14.934889], [2.211045, 6.755413, 16.549083], [0.785261, 5.383452, 18.40627], [-0.165261, 2.090745, 14.934889], [1.260522, 3.462706, 16.549083], [-0.165261, 2.090745, 18.40627], [5.062612, 9.499335, 14.934889], [0.31, 0.17, 16.549083], [5.062612, 9.499335, 18.40627], [-1.591045, 7.852981, 14.934889], [-0.165262, 9.224942, 16.549083], [-1.591045, 7.852981, 18.40627], [9.815225, 4.560275, 14.934889], [-1.115784, 5.932236, 16.549083], [9.815225, 4.560275, 18.40627], [7.438918, 7.029805, 14.934889], [-3.49209, 8.401766, 16.549083], [7.438918, 7.029805, 18.40627]]}, "relaxed": {"symbols": ["S", "Ga", "Ga", "S", "S", "Ga", "Ga", "S", "S", "Ga", "Ga", "S", "S", "Ga", "Ga", "S", "S", "Ga", "Ga", "S", "S", "Ga", "Ga", "S", "S", "Ga", "Ga", "S", "S", "Ga", "Ga", "S", "S", "Ga", "Ga", "S", "S", "Ga", "Ga", "S", "S", "Ga", "Ga", "S", "S", "Ga", "Ga", "S", "Se", "W", "Te", "Se", "W", "Te", "Se", "W", "Te", "Se", "W", "Te", "Se", "W", "Te", "Se", "W", "Te", "Se", "W", "Te", "Se", "W", "Te", "Se", "W", "Te", "Se", "W", "Te", "Se", "W", "Te", "Se", "W", "Te", "Se", "W", "Te"], "cell": [[12.356792, 0.0, 0.0], [-6.178397, 10.701296, 0.0], [0.0, 0.0, 25.583373]], "positions": [[-1.029179, 8.918453, 7.000291], [-3.08911, 8.91786, 8.080541], [-3.088574, 8.917351, 10.517384], [-1.028519, 8.920133, 11.599235], [-1.030458, 5.3508, 7.000314], [-3.089327, 5.350459, 8.08271], [-3.0886, 5.350268, 10.518584], [-1.029775, 5.351549, 11.601227], [2.059849, 7.133414, 7.000371], [-5.3e-05, 7.134278, 8.080544], [0.00019, 7.13383, 10.518872], [2.060044, 7.133026, 11.60137], [5.149052, 8.918323, 7.000321], [3.089126, 8.917768, 8.080594], [3.088277, 8.917289, 10.518094], [5.149292, 8.914563, 11.594593], [2.059697, 3.567899, 7.000314], [-0.000296, 3.566967, 8.08059], [0.000106, 3.567675, 10.518357], [2.057108, 3.567593, 11.599808], [5.147772, 5.350617, 7.000138], [3.089403, 5.350508, 8.082563], [3.088925, 5.350932, 10.519107], [5.150419, 5.349183, 11.59992], [-4.118403, 7.133589, 7.000241], [6.178552, 7.133829, 8.080602], [6.178219, 7.133634, 10.517431], [-4.116054, 7.135051, 11.59613], [2.058644, 8.3e-05, 7.000301], [-0.00017, 2.1e-05, 8.082512], [-0.000315, 0.000247, 10.517517], [2.058537, 0.002091, 11.593389], [5.149022, 1.782875, 7.000025], [3.089351, 1.783678, 8.080638], [3.089374, 1.78432, 10.517643], [5.148212, 1.785474, 11.600154], [8.238302, 3.567885, 7.0], [6.178526, 3.566922, 8.080854], [6.178413, 3.567135, 10.518058], [8.23797, 3.566636, 11.60116], [8.237119, -0.000115, 7.000102], [6.178483, 0.000372, 8.08276], [6.178382, -7.8e-05, 10.518582], [8.237546, -0.001283, 11.600189], [-1.029393, 1.782944, 7.000223], [9.267205, 1.783537, 8.080768], [9.267228, 1.783466, 10.517904], [-1.032997, 1.78251, 11.597163], [8.865879, 1.269595, 15.114366], [10.290149, 2.639729, 16.72807], [8.864663, 1.267523, 18.5827], [6.487204, 3.737328, 15.112964], [7.913857, 5.108727, 16.727662], [6.488334, 3.737176, 18.582466], [5.538416, 0.442117, 15.114442], [6.963578, 1.816615, 16.727268], [5.537755, 0.444459, 18.582581], [4.110207, 6.20821, 15.114167], [5.536838, 7.57928, 16.728751], [4.112124, 6.206645, 18.582686], [3.163398, 2.912574, 15.114962], [4.588204, 4.285672, 16.727053], [3.161808, 2.913863, 18.582614], [-3.966414, 10.320443, 15.121568], [3.637519, 0.992737, 16.728539], [-3.967331, 10.322513, 18.583223], [1.735143, 8.676443, 15.112953], [3.160853, 10.048699, 16.728183], [1.735746, 8.676027, 18.582541], [0.785905, 5.383756, 15.112081], [2.211218, 6.755546, 16.72745], [0.785262, 5.383535, 18.582568], [-0.162097, 2.092378, 15.11763], [1.26173, 3.463852, 16.727853], [-0.165192, 2.090665, 18.582887], [5.062637, 9.502578, 15.120464], [0.310156, 0.170437, 16.729888], [5.06266, 9.499421, 18.583373], [-1.592247, 7.85002, 15.115284], [-0.165846, 9.223952, 16.727692], [-1.591035, 7.852927, 18.583057], [-2.541248, 4.560566, 15.113643], [-1.115618, 5.931615, 16.727987], [-2.541704, 4.560146, 18.582593], [7.435605, 7.029593, 15.11866], [-3.491937, 8.400573, 16.729175], [7.438954, 7.029933, 18.582863]]}}, "notes_on_the_results": {"warnings": ["One barrier is too near zero for this method to settle the type of alignment."]}, "run_times": ["r²SCAN+rVV10 relaxation of a free sheet in VASP, on 9×9 k-points, 2 runs (3 to 4 atoms): 325 to 364 s each on 16 vCPUs (AMD EPYC, Intel Xeon).", "r²SCAN and HSE06 bands of a free sheet in VASP, on 18×18 k-points, 2 runs (3 to 4 atoms): 241 to 616 s each on 16 vCPUs (AMD EPYC, Intel Xeon).", "r²SCAN bands of a free sheet with spin–orbit coupling in VASP, on 36×36 k-points, 2 runs (3 to 4 atoms): 333 to 1,015 s each on 16 vCPUs (AMD EPYC).", "r²SCAN+rVV10 search for the stack's spacing in VASP, on 2×2 k-points (87 atoms): 3,572 s on 60 vCPUs (Intel Xeon).", "r²SCAN+rVV10 relaxation of the stack in VASP, on 2×2 k-points (87 atoms): 1,151 s on 60 vCPUs (Intel Xeon).", "r²SCAN+rVV10 energy and dipole of the stack in VASP, on 2×2 k-points (87 atoms): 1,062 s on 60 vCPUs (AMD EPYC).", "r²SCAN+rVV10 energy and dipole of the stack's lower sheet in VASP, on 2×2 k-points (48 atoms): 546 s on 60 vCPUs (Intel Xeon).", "r²SCAN+rVV10 energy and dipole of the stack's upper sheet in VASP, on 2×2 k-points (39 atoms): 498 s on 60 vCPUs (AMD EPYC)."]}